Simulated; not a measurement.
{"material": "amorphous Ga₂Ti₂O₇ on monolayer MoSe₂", "family": "amorphous insulators on monolayer channels", "design": {"channel": "MoSe2", "host": "Ga", "guest": "Ti", "share": 0.5, "nitrogen": 0}, "what": "one periodic stack of amorphous Ga₂Ti₂O₇ and monolayer MoSe₂, with two interfaces", "formula": "Ga24Mo12Ti24H8O88Se24", "method": "A stack is periodic, with one perfect trigonal prismatic sheet of 12 formula units between the two faces of a film of the insulator. The film was melted and quenched alone by the learned potential PET-MAD, with every mass set to 25 u, and four hydrogens on each face, which extra anions balance (two H₂O in an oxide). Restraints kept it within 21 Å, the anions apart, and each hydrogen on an anion near its face. That potential, with D3's dispersion, laid the sheet on the film and set the stack's height. Then r²SCAN+rVV10 relaxed its atoms for up to about eight steps at Γ, and r²SCAN at one other k-point lined up the sheet and the film's middle by the potentials at their atoms. The insulator's edges are medians over 6 cells of the glass alone, which PET-MAD quenched and r²SCAN relaxed. They are from PBE0 with 1/ε∞ of exact exchange, in one snapshot of PET-MAD's zero-point and 300 K vibrations. The sheet is cut from the 2H crystal, as r²SCAN+rVV10 relaxes that. Its edges are the free sheet's in HSE06, each moved as spin–orbit coupling moves r²SCAN's. The code is our DFT code, but for the crystal, the spin–orbit shifts and the glass's ε∞, which are VASP's.", "check_against_measurements": {"summary": "This method failed its check, against 20 barriers for holes by photoemission on MoS₂ and WS₂ of one or more layers. A change of insulator was 1.31 eV off (root mean square), where 0.5 was allowed and predicting no change gives 1.28. The values were 1.0 eV off, and the worst, one each of TiO₂ and ZnO, 2.5 eV. Three changes of channel on silica were 0.95 eV off, against 0.57. Six conduction edges by internal photoemission were from 0.4 eV too low to 1.4 eV too high. These figures are from before hydrogen was tethered to the anions in the melt. The channel's gap, which the barrier for electrons subtracts, is unchecked, as are the density, the permittivity and the bonds.", "properties": {}}, "caveats": ["The barriers rest on the dipoles of the film's faces, which the potential and the assumed amount of hydrogen set, and the standard errors leave that out. The potential feels no long-range field, and nothing keeps a film unpolarised. So a stack's barriers are for the film's middle, between faces whose own can differ by 2 eV. An insulator that is grown on a sheet may meet it quite differently, and its screening of the sheet's gap isn't included.", "A stack has a gap if r²SCAN gives it over 0.3 eV at its one k-point. The others are averaged in, and the mean is unsound if they are the majority.", "By our own rule, a cell is partly crystallised if its cations' strongest Bragg peak is over half a perfect crystal's. Glassy ones have 0.15 to 0.4 of it, and some lie between.", "The hybrid's gaps of these glasses can miss those of real films by about 2 eV either way. Silica's is 9.9 eV against a measured 8.9 (Afanas'ev and Stesmans, 2000).", "The quick quench leaves defects in some films, such as molecules of water, or silicon with under four anions."], "this_stack": {"electron_barrier_ev": 0.75, "hole_barrier_ev": 2.813, "r2scan_gap_at_one_k_point_ev": 1.544}, "mean_of_all_stacks": {"electron_barrier_ev": 0.623, "hole_barrier_ev": 2.94, "percent_with_a_gap": 100.0}, "partly_crystallised": false, "strongest_bragg_peak_of_the_cations": 0.205, "closest_pair_across_without_hydrogen": {"atoms": "Se–Ga", "angstrom": 2.82}, "hydrogens_on_no_anion": 0, "oxygens_with_two_or_more_hydrogens": 2, "quench_ps": 15.6, "structure_from_learned_potential": {"lattice_angstrom": [[11.46, 0.0, 0.0], [-5.73, 9.924, 0.0], [0.0, 0.0, 22.68]], "sites_fractional": [["Mo", 0.1658, 0.6498, 0.0689], ["Se", 0.8344, 0.3183, 0.9957], ["Se", 0.8324, 0.3166, 0.1417], ["Mo", 0.333, 0.9835, 0.0683], ["Se", 0.0001, 0.6503, 0.996], ["Se", 0.0005, 0.651, 0.1428], ["Mo", 0.1652, 0.1498, 0.0701], ["Se", 0.8371, 0.8201, 0.9961], ["Se", 0.8333, 0.8172, 0.1415], ["Mo", 0.3336, 0.4837, 0.0686], ["Se", 0.001, 0.1513, 0.9961], ["Se", 0.9989, 0.1508, 0.1428], ["Mo", 0.5016, 0.8177, 0.0679], ["Se", 0.1665, 0.4838, 0.9956], ["Se", 0.1673, 0.4841, 0.1419], ["Mo", 0.5006, 0.3177, 0.0684], ["Se", 0.1664, 0.9844, 0.996], ["Se", 0.1673, 0.9834, 0.1425], ["Mo", 0.6696, 0.6508, 0.0672], ["Se", 0.33, 0.3148, 0.9972], ["Se", 0.335, 0.3187, 0.1419], ["Mo", 0.8343, 0.9853, 0.0689], ["Se", 0.5002, 0.6497, 0.9946], ["Se", 0.5054, 0.651, 0.139], ["Mo", 0.6671, 0.1509, 0.0683], ["Se", 0.3324, 0.8157, 0.9959], ["Se", 0.3345, 0.817, 0.1408], ["Mo", 0.8346, 0.4844, 0.0693], ["Se", 0.4998, 0.1508, 0.995], ["Se", 0.4994, 0.15, 0.1406], ["Mo", 0.001, 0.8172, 0.0692], ["Se", 0.6691, 0.4832, 0.9955], ["Se", 0.6673, 0.485, 0.1412], ["Mo", 0.9999, 0.3171, 0.0691], ["Se", 0.668, 0.9846, 0.9953], ["Se", 0.6662, 0.984, 0.1416], ["O", 0.1899, 0.8377, 0.5966], ["O", 0.8788, 0.3747, 0.3909], ["Ga", 0.325, 0.1443, 0.6272], ["Ga", 0.9067, 0.0769, 0.7791], ["O", 0.06, 0.5581, 0.76], ["O", 0.2651, 0.0495, 0.696], ["O", 0.7059, 0.1696, 0.3113], ["O", 0.8364, 0.0465, 0.3395], ["O", 0.9927, 0.594, 0.5295], ["Ga", 0.5415, 0.0889, 0.4475], ["O", 0.6114, 0.054, 0.6836], ["O", 0.5451, 0.2621, 0.7399], ["O", 0.5602, 0.8675, 0.3079], ["O", 0.3586, 0.3558, 0.7478], ["Ti", 0.486, 0.3117, 0.3156], ["O", 0.4732, 0.3946, 0.8869], ["O", 0.4838, 0.9324, 0.8766], ["Ga", 0.0709, 0.8976, 0.5845], ["O", 0.4433, 0.3254, 0.6395], ["O", 0.8055, 0.0142, 0.8456], ["O", 0.9778, 0.139, 0.4562], ["O", 0.2007, 0.4502, 0.7054], ["O", 0.7487, 0.7751, 0.8578], ["O", 0.3758, 0.6322, 0.2461], ["O", 0.8276, 0.023, 0.7043], ["Ga", 0.0074, 0.1387, 0.376], ["O", 0.1188, 0.8663, 0.3047], ["O", 0.1063, 0.1231, 0.3057], ["O", 0.1898, 0.8348, 0.4056], ["Ti", 0.5258, 0.3955, 0.7171], ["O", 0.6904, 0.81, 0.6414], ["Ti", 0.7463, 0.5966, 0.3432], ["Ga", 0.7562, 0.6544, 0.8008], ["O", 0.1827, 0.0814, 0.5744], ["O", 0.5897, 0.5014, 0.2867], ["O", 0.7001, 0.6547, 0.5625], ["O", 0.9025, 0.6689, 0.6173], ["O", 0.9585, 0.3776, 0.2869], ["Ti", 0.7847, 0.3522, 0.3208], ["O", 0.1266, 0.3291, 0.3666], ["O", 0.8533, 0.5927, 0.8364], ["Ti", 0.0592, 0.8859, 0.4359], ["O", 0.2203, 0.3491, 0.8302], ["Ti", 0.659, 0.0194, 0.3518], ["O", 0.6901, 0.3902, 0.5886], ["Ga", 0.6368, 0.9952, 0.8362], ["Ga", 0.0266, 0.659, 0.8195], ["Ga", 0.6616, 0.2024, 0.727], ["O", 0.0044, 0.518, 0.6425], ["O", 0.4238, 0.5824, 0.3475], ["O", 0.1591, 0.6267, 0.3241], ["Ti", 0.3878, 0.8994, 0.5699], ["O", 0.2007, 0.5138, 0.5802], ["Ti", 0.3797, 0.7329, 0.3095], ["O", 0.0751, 0.0862, 0.7818], ["Ti", 0.314, 0.9653, 0.3311], ["Ti", 0.3526, 0.4807, 0.5251], ["Ga", 0.3121, 0.3969, 0.3751], ["Ti", 0.9698, 0.0961, 0.6463], ["O", 0.811, 0.3609, 0.7056], ["O", 0.1275, 0.1877, 0.6779], ["O", 0.4226, 0.322, 0.3951], ["Ti", 0.171, 0.287, 0.7559], ["Ti", 0.6205, 0.7819, 0.5612], ["O", 0.6577, 0.8326, 0.4064], ["Ti", 0.0429, 0.7027, 0.3351], ["Ga", 0.8241, 0.4848, 0.645], ["O", 0.9627, 0.1239, 0.5643], ["O", 0.6039, 0.8846, 0.7699], ["O", 0.2866, 0.0141, 0.8192], ["Ga", 0.8491, 0.6411, 0.5312], ["Ti", 0.8042, 0.7422, 0.6595], ["O", 0.9227, 0.7018, 0.392], ["O", 0.5844, 0.5196, 0.7836], ["O", 0.0969, 0.549, 0.4336], ["Ga", 0.8018, 0.8736, 0.359], ["O", 0.513, 0.8542, 0.6019], ["Ga", 0.1854, 0.7201, 0.7236], ["O", 0.5646, 0.2421, 0.4817], ["O", 0.1569, 0.7416, 0.8739], ["O", 0.387, 0.7471, 0.4012], ["O", 0.3294, 0.7959, 0.7749], ["O", 0.6557, 0.3844, 0.3677], ["Ti", 0.5048, 0.6798, 0.4215], ["O", 0.3683, 0.1303, 0.3002], ["Ga", 0.2416, 0.7196, 0.4458], ["O", 0.2588, 0.7027, 0.6551], ["Ga", 0.9209, 0.4553, 0.4688], ["Ti", 0.1267, 0.6449, 0.5839], ["O", 0.8725, 0.5566, 0.3022], ["Ti", 0.4083, 0.4511, 0.8266], ["O", 0.6281, 0.5824, 0.4125], ["Ga", 0.3158, 0.8777, 0.8462], ["O", 0.442, 0.5511, 0.604], ["O", 0.4772, 0.0233, 0.3747], ["Ti", 0.8119, 0.1113, 0.5037], ["O", 0.7001, 0.1311, 0.5527], ["O", 0.9778, 0.8231, 0.5116], ["Ti", 0.9966, 0.3966, 0.7079], ["Ga", 0.1072, 0.1373, 0.51], ["O", 0.7372, 0.9224, 0.5232], ["O", 0.4864, 0.4242, 0.5159], ["Ga", 0.4401, 0.7249, 0.7802], ["O", 0.7701, 0.744, 0.3072], ["Ti", 0.5859, 0.4155, 0.4474], ["O", 0.3347, 0.4888, 0.4466], ["O", 0.4387, 0.9561, 0.4985], ["O", 0.6231, 0.3057, 0.2621], ["O", 0.677, 0.5331, 0.6717], ["O", 0.9281, 0.3212, 0.5126], ["Ga", 0.5712, 0.4756, 0.5931], ["Ga", 0.0504, 0.3345, 0.5692], ["Ga", 0.6038, 0.2164, 0.5606], ["O", 0.3393, 0.3494, 0.2926], ["O", 0.9725, 0.9498, 0.3887], ["O", 0.7045, 0.0901, 0.4349], ["Ga", 0.4509, 0.5332, 0.2711], ["O", 0.8226, 0.7626, 0.7364], ["O", 0.1981, 0.3164, 0.5346], ["O", 0.9719, 0.2784, 0.6442], ["O", 0.3445, 0.8664, 0.2819], ["O", 0.4412, 0.0871, 0.5953], ["Ti", 0.3225, 0.5763, 0.6539], ["Ga", 0.0653, 0.4524, 0.3607], ["O", 0.0904, 0.8011, 0.7534], ["O", 0.6806, 0.1684, 0.8073], ["O", 0.4291, 0.6154, 0.8375], ["O", 0.9556, 0.9141, 0.6368], ["Ti", 0.1732, 0.9912, 0.7619], ["O", 0.7722, 0.4968, 0.4762], ["O", 0.1715, 0.0526, 0.4587], ["O", 0.9867, 0.2657, 0.7628], ["O", 0.2689, 0.729, 0.5263], ["O", 0.463, 0.694, 0.7022], ["Ti", 0.6217, 0.9042, 0.6868], ["O", 0.4903, 0.6808, 0.5042], ["H", 0.0009, 0.4406, 0.255], ["H", 0.1935, 0.2026, 0.2935], ["H", 0.5956, 0.2134, 0.2525], ["H", 0.1105, 0.0406, 0.3024], ["H", 0.7802, 0.769, 0.8969], ["H", 0.7758, 0.8778, 0.8514], ["H", 0.6281, 0.1997, 0.8284], ["H", 0.5666, 0.4187, 0.8855]]}, "structure_after_r2scan": {"lattice_angstrom": [[11.46, 0.0, 0.0], [-5.73, 9.924, 0.0], [0.0, 0.0, 22.68]], "sites_fractional": [["Mo", 0.1673, 0.5951, 0.07], ["Se", 0.8337, 0.2611, 0.9969], ["Se", 0.8327, 0.2617, 0.1436], ["Mo", 0.3329, 0.9292, 0.0695], ["Se", 0.001, 0.595, 0.9965], ["Se", 0.0008, 0.5946, 0.1437], ["Mo", 0.165, 0.0933, 0.0717], ["Se", 0.8347, 0.7628, 0.9978], ["Se", 0.8345, 0.7618, 0.1436], ["Mo", 0.3319, 0.4261, 0.0712], ["Se", 0.9999, 0.0948, 0.9975], ["Se", 0.9984, 0.0947, 0.1447], ["Mo", 0.4994, 0.7625, 0.0712], ["Se", 0.1673, 0.4275, 0.997], ["Se", 0.1658, 0.4283, 0.1441], ["Mo", 0.5, 0.2624, 0.0706], ["Se", 0.1661, 0.9293, 0.9968], ["Se", 0.167, 0.9269, 0.1442], ["Mo", 0.6679, 0.595, 0.0699], ["Se", 0.3298, 0.2585, 0.9984], ["Se", 0.333, 0.2599, 0.1447], ["Mo", 0.8325, 0.9288, 0.0709], ["Se", 0.4984, 0.5948, 0.9983], ["Se", 0.502, 0.5932, 0.1434], ["Mo", 0.6664, 0.0948, 0.0703], ["Se", 0.3338, 0.7616, 0.9966], ["Se", 0.3321, 0.7642, 0.1425], ["Mo", 0.8341, 0.4286, 0.0699], ["Se", 0.5006, 0.0971, 0.9969], ["Se", 0.4995, 0.0949, 0.1435], ["Mo", 0.0014, 0.7616, 0.0702], ["Se", 0.667, 0.4281, 0.9968], ["Se", 0.6687, 0.4304, 0.1427], ["Mo", 0.0001, 0.2616, 0.0706], ["Se", 0.6656, 0.9278, 0.9972], ["Se", 0.6661, 0.929, 0.1445], ["O", 0.1887, 0.8511, 0.5963], ["O", 0.8786, 0.3897, 0.3912], ["Ga", 0.325, 0.1596, 0.627], ["Ga", 0.9061, 0.0903, 0.7796], ["O", 0.0621, 0.5718, 0.759], ["O", 0.2633, 0.0629, 0.6953], ["O", 0.7074, 0.1832, 0.3131], ["O", 0.8372, 0.0604, 0.3381], ["O", 0.992, 0.6084, 0.5297], ["Ga", 0.5431, 0.1039, 0.4463], ["O", 0.6103, 0.0667, 0.6836], ["O", 0.5433, 0.2742, 0.739], ["O", 0.5581, 0.8817, 0.3065], ["O", 0.3568, 0.3666, 0.7483], ["Ti", 0.4854, 0.325, 0.3152], ["O", 0.4605, 0.4026, 0.8888], ["O", 0.4826, 0.9393, 0.8759], ["Ga", 0.0721, 0.9137, 0.5837], ["O", 0.4414, 0.3409, 0.6395], ["O", 0.8066, 0.0255, 0.846], ["O", 0.9782, 0.155, 0.4548], ["O", 0.2003, 0.4638, 0.7039], ["O", 0.7522, 0.7841, 0.8598], ["O", 0.3733, 0.6454, 0.2452], ["O", 0.8277, 0.0373, 0.7044], ["Ga", 0.008, 0.1527, 0.3747], ["O", 0.1167, 0.8814, 0.3066], ["O", 0.1078, 0.1366, 0.3054], ["O", 0.1919, 0.8496, 0.4062], ["Ti", 0.525, 0.4092, 0.7174], ["O", 0.69, 0.8257, 0.6408], ["Ti", 0.7446, 0.6098, 0.3414], ["Ga", 0.7556, 0.6658, 0.7999], ["O", 0.1848, 0.0967, 0.5729], ["O", 0.592, 0.5157, 0.2873], ["O", 0.7, 0.6701, 0.5627], ["O", 0.8994, 0.6816, 0.6177], ["O", 0.9581, 0.3927, 0.2867], ["Ti", 0.7842, 0.3644, 0.3207], ["O", 0.1271, 0.3439, 0.3651], ["O", 0.8527, 0.601, 0.8326], ["Ti", 0.0579, 0.8983, 0.4353], ["O", 0.2173, 0.3661, 0.8285], ["Ti", 0.6582, 0.0295, 0.3516], ["O", 0.6891, 0.4044, 0.5887], ["Ga", 0.6387, 0.0075, 0.8378], ["Ga", 0.0277, 0.6715, 0.8189], ["Ga", 0.6605, 0.2153, 0.7271], ["O", 0.0036, 0.5337, 0.6425], ["O", 0.4277, 0.5985, 0.3443], ["O", 0.1585, 0.6406, 0.3236], ["Ti", 0.3883, 0.9151, 0.5692], ["O", 0.1988, 0.5289, 0.5798], ["Ti", 0.3772, 0.7451, 0.3075], ["O", 0.0758, 0.1016, 0.7808], ["Ti", 0.3129, 0.9776, 0.331], ["Ti", 0.3565, 0.4958, 0.5227], ["Ga", 0.3134, 0.4136, 0.3712], ["Ti", 0.9688, 0.1121, 0.6457], ["O", 0.8103, 0.3745, 0.7055], ["O", 0.1277, 0.2023, 0.6756], ["O", 0.4236, 0.3392, 0.3939], ["Ti", 0.1708, 0.3009, 0.7554], ["Ti", 0.6183, 0.7965, 0.5606], ["O", 0.6575, 0.8486, 0.4039], ["Ti", 0.0424, 0.7163, 0.3353], ["Ga", 0.8223, 0.4982, 0.6453], ["O", 0.9649, 0.1395, 0.5632], ["O", 0.6045, 0.8983, 0.7702], ["O", 0.2862, 0.0279, 0.8188], ["Ga", 0.8485, 0.6554, 0.5312], ["Ti", 0.8044, 0.7584, 0.6589], ["O", 0.9254, 0.7157, 0.3932], ["O", 0.5832, 0.5315, 0.7841], ["O", 0.0985, 0.564, 0.4335], ["Ga", 0.8029, 0.888, 0.3574], ["O", 0.5115, 0.8667, 0.601], ["Ga", 0.1851, 0.7355, 0.7225], ["O", 0.5649, 0.2565, 0.4809], ["O", 0.1567, 0.7557, 0.8732], ["O", 0.3862, 0.7583, 0.4002], ["O", 0.3291, 0.8111, 0.7738], ["O", 0.655, 0.3972, 0.3677], ["Ti", 0.5058, 0.6927, 0.4191], ["O", 0.3654, 0.1436, 0.3019], ["Ga", 0.2437, 0.7346, 0.4455], ["O", 0.2591, 0.7168, 0.6544], ["Ga", 0.9221, 0.4713, 0.4686], ["Ti", 0.127, 0.6585, 0.5838], ["O", 0.8715, 0.5705, 0.3028], ["Ti", 0.4067, 0.4641, 0.8271], ["O", 0.6303, 0.5982, 0.4118], ["Ga", 0.3162, 0.8919, 0.846], ["O", 0.4424, 0.5667, 0.6023], ["O", 0.4766, 0.0337, 0.3745], ["Ti", 0.8128, 0.1263, 0.503], ["O", 0.7017, 0.1468, 0.5522], ["O", 0.9774, 0.8371, 0.5115], ["Ti", 0.9965, 0.4108, 0.7075], ["Ga", 0.1083, 0.1533, 0.5086], ["O", 0.7367, 0.9371, 0.523], ["O", 0.4883, 0.4393, 0.5153], ["Ga", 0.4391, 0.7398, 0.7804], ["O", 0.7732, 0.7591, 0.306], ["Ti", 0.5873, 0.4295, 0.4458], ["O", 0.3389, 0.503, 0.444], ["O", 0.4432, 0.9723, 0.4984], ["O", 0.6217, 0.3152, 0.2635], ["O", 0.6745, 0.5478, 0.6718], ["O", 0.9285, 0.336, 0.5119], ["Ga", 0.5709, 0.4906, 0.5931], ["Ga", 0.0512, 0.3495, 0.568], ["Ga", 0.6045, 0.2313, 0.5598], ["O", 0.3419, 0.3651, 0.29], ["O", 0.9714, 0.9636, 0.3888], ["O", 0.7054, 0.1041, 0.4345], ["Ga", 0.4543, 0.5479, 0.2655], ["O", 0.8187, 0.7776, 0.7364], ["O", 0.1994, 0.3332, 0.5326], ["O", 0.9711, 0.2935, 0.6428], ["O", 0.3416, 0.88, 0.2806], ["O", 0.4416, 0.1028, 0.5949], ["Ti", 0.3225, 0.5904, 0.653], ["Ga", 0.0643, 0.4663, 0.3604], ["O", 0.0889, 0.8147, 0.7524], ["O", 0.6875, 0.1806, 0.806], ["O", 0.4304, 0.6292, 0.837], ["O", 0.9554, 0.9288, 0.6355], ["Ti", 0.1728, 0.0046, 0.7617], ["O", 0.7718, 0.5113, 0.4758], ["O", 0.1705, 0.0667, 0.4578], ["O", 0.9849, 0.2786, 0.7611], ["O", 0.27, 0.7449, 0.5259], ["O", 0.4623, 0.7062, 0.7024], ["Ti", 0.6219, 0.9176, 0.6877], ["O", 0.4903, 0.6949, 0.5023], ["H", 0.9995, 0.4567, 0.2549], ["H", 0.1928, 0.2151, 0.291], ["H", 0.5909, 0.2232, 0.2517], ["H", 0.112, 0.0539, 0.3014], ["H", 0.7871, 0.776, 0.8979], ["H", 0.7779, 0.8843, 0.8538], ["H", 0.6653, 0.2344, 0.8315], ["H", 0.5517, 0.4239, 0.8973]]}, "definitions": "The barrier for holes is the channel's valence edge less the insulator's, and that for electrons is the insulator's conduction edge less the channel's. By our own rule, the glass's valence edge passes over one filled level for every 20 anions, which in oxides usually puts it 0.2 to 0.7 eV under the highest, and with nitrogen can put it further. Its conduction edge passes over up to as many empty levels that are spread over fewer than ten atoms.", "run_times": ["r²SCAN and HSE06 on the channel in our DFT code, 2 runs (3 to 12 atoms): 10 to 58 s each on 16 vCPUs (AMD EPYC).", "melt, quench and vibrations of the glass with PET-MAD, 6 runs (110 atoms): 2,395 to 4,242 s each on 4 vCPUs (AMD EPYC).", "r²SCAN relaxation of the glass in our DFT code, 6 runs (110 atoms): 220 to 949 s each on 16 vCPUs (AMD EPYC, Intel Xeon).", "levels of the glass in our DFT code, once with HSE06 and twice with dielectric-dependent PBE0, 6 runs (110 atoms): 337 to 811 s each on 16 vCPUs (AMD EPYC, Intel Xeon).", "melt and quench of the film with PET-MAD, 16 runs (144 atoms): 2,376 to 3,022 s each on 4 vCPUs (AMD EPYC).", "relaxation of the sheet on the film with PET-MAD and D3, 16 runs (180 atoms): 436 to 710 s each on 4 vCPUs (AMD EPYC).", "r²SCAN+rVV10 relaxation of the stack in our DFT code, 16 runs (180 atoms): 80 to 238 s each on 16 vCPUs (AMD EPYC, Intel Xeon)."]}